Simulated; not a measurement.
{"property": "migration barrier of a dopant or an impurity", "host": "GaN", "host_structure": "wurtzite", "guest": "Co", "defect": "interstitial Co", "charge": 2, "unpaired_electrons": 3, "choice_of_charge": "A rough first look in r²SCAN tried the charges +3, +2, +1 and 0. This one was taken as the lowest of those over part of the gap. It needn't be the stable one at a given Fermi level.", "definition": "The highest point of the lowest path that was found on which the guest can travel without end in at least one direction, counted from the defect's lowest form (a form is a relaxed local minimum), at a fixed charge and spin. As for diffusion in equilibrium, the path needn't pass through that form, though a guest that starts there has to get out of it first. The guest may take a host atom's site while that atom stays beside it (within 3.3 Å for the lowest form, unless the path has a lower one, and about 4.7 Å on the way, or 0.3 Å more in the larger cell). It leaves out the energy to form the defect, and any trapping at others.", "method": "Plane-wave PAW DFT in our DFT code, on the host's r²SCAN lattice, with the supercell fixed and all atoms free. Forms were relaxed from many starts and joined by climbing-image elastic bands, in r²SCAN at 420 eV, in 96 sites with one mean-value k-point. The search then went on from its low forms and hops in 300 sites with one mean-value k-point. In all it took 131 relaxations and 84 bands in r²SCAN. r²SCAN's barrier is from single points on the deciding structures, at 520 eV with 2×2×2 k-points. HSE06's adds to each of those the change from r²SCAN to HSE06 in the 96-site cell, where both relaxed the forms and the bands. HSE06 had no search of its own. The number of unpaired electrons was held, and a path on which it changes could be lower. A charged cell has a uniform background, and no correction, which would nearly cancel in a barrier. There is no zero-point, thermal, spin–orbit or added dispersion term.", "known_errors": "Against measured barriers of interstitials, r²SCAN missed 13 in covalent semiconductors, mostly silicon, by 0.11 eV on average (at worst 0.75 too low); 5 of H, Li and He in TiO₂, SnO₂ and In₂O₃ by 0.42 eV on average (at worst 1.15 too low); and 10 loosely measured ones, most in nitrides, by 0.43 eV on average (at worst 1.15 too low). HSE06 did about as well. None was of a halogen or in HfO₂, ZrO₂ or Al₂O₃, and a measured barrier can include trapping or be along a harder direction. The search can miss a lower form or path. A second one, with other random starts and twice the effort, moved 3 of 97 barriers by over 0.1 eV. VASP, on the same structures, came within 0.02 eV of 18 r²SCAN barriers of closed-shell defects in hosts with a gap, on average, and 0.11 at worst.", "migration_barrier_eV": {"r2SCAN": 1.19, "HSE06": 1.3}, "r2SCAN_barrier_is_for_travel": "within the (0 0 1) plane", "directions": {"about": "These are r²SCAN's as relaxed, and those by extent count from form A. Directions and planes are in the conventional cell, and stand for their equivalents, which together may span more dimensions than one path does. All but the lowest had a lighter search, and so are upper bounds.", "r2SCAN_barriers_by_extent_of_travel_eV": {"within the (0 0 1) plane": 1.19, "in all three dimensions": 1.39}}, "path": {"about": "Structures and energies here are r²SCAN's as relaxed, before the final single points, and energies count from form A. A letter stands for all of a form's copies by symmetry, and a hop may be taken either way. Up to five of the lowest forms are listed, with those on the path. Other atoms than those named may lie well off their sites.", "forms": {"A": {"r2SCAN_energy_eV": 0.0, "is": "Co between the sites. Nearest to the guest are 3 N at 2.03 Å, 3 Ga at 2.33 Å and 3 N at 2.46 Å."}}, "hops": [{"hop": 1, "between": ["A", "A"], "largest_moves": "Co by 3.2 Å", "r2SCAN_energies_along_it_eV": [0.0, 0.54, 1.01, 1.19, 0.99, 0.55, 0.0], "is_the_highest": true, "its_moments_or_occupations_change_on_the_way": true}], "a_sequence_of_hops_that_repeats": [1], "at_the_highest_saddle": "Nearest to the guest are 4 N at 1.81 to 2.13 Å and 1 Ga at 2.19 Å."}, "other_spins_with_energies_over_this_lowest_form": [{"unpaired_electrons": 1, "lowest_form_eV": {"r2SCAN_in_the_smaller_cell": 0.31}, "top_of_its_path_eV": {"r2SCAN_in_the_smaller_cell": 1.71}}], "r2SCAN_as_relaxed_by_sites_in_the_supercell_eV": {"96": 1.21, "300": 1.19, "96, for the larger cell's form and saddle": 1.2}, "structures": {"about": "The cells are the host's r²SCAN ones. The atoms are those within 4.5 Å of the guest, in Å from it, as r²SCAN relaxed them. The saddle needn't lie beside the lowest form.", "space_group": "P6_3mc (186)", "conventional_cell_ang": [[3.183, 0.0, 0.0], [-1.591, 2.757, 0.0], [0.0, 0.0, 5.183]], "supercell_ang": [[0.0, 0.0, 15.55], [15.915, 0.0, 0.0], [-7.957, 13.783, 0.0]], "lowest_form": ["Co 0.00 0.00 0.00", "N 1.56 -0.91 0.92", "N 0.00 1.81 0.92", "N -1.57 -0.91 0.92", "Ga 0.00 2.01 -1.17", "Ga 1.74 -1.01 -1.17", "Ga -1.75 -1.01 -1.17", "N -1.58 0.91 -1.65", "N 1.58 0.91 -1.65", "N 0.00 -1.83 -1.65", "Ga 1.69 0.97 1.66", "Ga 0.00 -1.95 1.66", "Ga -1.69 0.97 1.66", "N 3.21 1.85 0.93", "N -3.21 1.85 0.93", "N 0.00 -3.71 0.93", "Ga 3.20 1.85 -1.02", "Ga -3.20 1.85 -1.02", "Ga 0.00 -3.70 -1.02", "N 1.60 0.92 3.56", "N -1.60 0.92 3.56", "N 0.00 -1.85 3.56", "Ga 0.00 3.70 1.57", "Ga 3.20 -1.85 1.57", "Ga -3.21 -1.85 1.57", "Ga 1.60 0.92 -3.65", "Ga -1.60 0.92 -3.65", "Ga 0.00 -1.85 -3.65", "N 0.00 3.78 -1.71", "N 3.27 -1.89 -1.71", "N -3.28 -1.89 -1.71"], "highest_saddle": ["Co 0.00 0.00 0.00", "N 1.52 -0.87 0.47", "N -0.28 0.17 -1.97", "N -1.90 -0.68 0.64", "N -0.36 2.00 0.64", "Ga -1.02 0.59 1.85", "Ga 1.54 -0.88 -1.55", "Ga -1.97 -0.77 -1.42", "Ga -0.31 2.09 -1.42", "Ga 1.32 -2.63 1.25", "Ga 2.94 0.18 1.25", "Ga -1.89 -2.58 1.29", "Ga 1.29 2.93 1.29", "N -0.36 0.21 3.49", "N -0.30 -3.48 0.62", "N 2.87 2.01 0.62", "N 1.32 -2.67 -2.04", "N 2.98 0.20 -2.04", "N -1.89 -2.59 -1.97", "Ga -0.30 -3.51 -1.34", "N 1.30 2.94 -1.97", "Ga 2.90 2.02 -1.34", "Ga -3.62 0.20 1.25", "Ga -1.98 3.04 1.25", "Ga -0.28 0.17 -3.97", "N -3.51 0.19 -1.97", "N -1.92 2.95 -1.97", "N -3.51 2.03 0.62", "Ga 1.31 -0.75 3.86", "Ga -3.51 2.03 -1.34", "N 1.28 -2.57 3.20", "N 2.87 0.18 3.20"]}, "warnings_in_any_run_including_those_set_aside": {"cutoff_below_recommended": "The cutoff of 420 eV is below the recommended 500 eV.", "changed_orbitals": "An atom's p, d or f electrons moved to other orbitals or atoms between two SCF runs.", "changed_spin": "The magnetic moment of an atom or the cell changed by 0.7 Bohr magnetons between two SCF runs.", "neb_electronic_states": "The barrier may be based on energies from two different electronic states.", "barrier_in_doubt": "The path is highest at an end point, so it has no barrier, to the accuracy of force_tolerance.", "neb_end_point": "The last end point has a residual force of 0.0613 eV/Å, so the barrier from this end point is underestimated.", "changed_order": "The magnetic order differs from the initial order or from that of an earlier SCF run.", "lost_moment": "An atom or the cell lost its initial magnetic moment."}, "run_times": ["a first look at one charge, with several r²SCAN relaxations side by side, in our DFT code (97 atoms): 882 s on 16 vCPUs (AMD EPYC).", "a stretch of the search, which is many r²SCAN relaxations and elastic bands, in our DFT code, 9 runs (97 atoms): 665 to 7,491 s each on 16 vCPUs (AMD EPYC).", "r²SCAN single point, in our DFT code, 6 runs (97 atoms): 27 to 44 s each on 16 vCPUs (AMD EPYC).", "a stretch of the search, which is many r²SCAN relaxations and elastic bands, in our DFT code, 2 runs (301 atoms): 6,401 to 7,936 s each on 32 vCPUs (AMD EPYC).", "r²SCAN single point, at the higher cutoff and on the finer mesh, in our DFT code, 3 runs (301 atoms): 774 to 1,090 s each on 16 vCPUs (AMD EPYC).", "r²SCAN single point, at the higher cutoff and on the finer mesh, in our DFT code, 2 runs (301 atoms): 576 to 634 s each on 32 vCPUs (AMD EPYC).", "relaxations in r²SCAN and then in HSE06, in our DFT code (97 atoms): 402 s on 16 vCPUs (AMD EPYC).", "elastic bands in r²SCAN and then in HSE06, with their ends' relaxations, in our DFT code, 2 runs (97 atoms): 1,764 to 2,301 s each on 16 vCPUs (AMD EPYC).", "elastic bands in r²SCAN and then in HSE06, with their ends' relaxations, in our DFT code, 2 runs (97 atoms): 1,814 to 1,924 s each on 32 vCPUs (AMD EPYC).", "HSE06 single point, in our DFT code (97 atoms): 216 s on 16 vCPUs (AMD EPYC)."]}